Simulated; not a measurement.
{"formula": "La6FePd2", "space_group": "P2_1/c", "property": "relaxed structure and formation energy", "method": {"name": "r²SCAN", "program": "dft", "known_error": "On magnetic metals in our tests, it missed measured formation enthalpies by 0.08 eV per atom and volumes by 2% on average. Its competing phases and elements may have used any of our builds. Put on one zero, their energies agreed within 0.13 meV per atom in nine of ten, but about one magnetic run in fifty ended in another state."}, "notes": ["A learned potential took the relaxation's first steps, and DFT finished it. No distortion of lower symmetry was looked for, except any that an order of spins or orbitals brings, so the crystal may be unstable against one.", "The hull is built from a list of measured and predicted phases of these elements, in the same method. Most of those were relaxed by a learned potential and then loosely by DFT, which in a few left the potential's cell as it was.", "In our tests the cohesive energies of 22 transition metals missed by 0.4 eV per atom on average, and a compound carries its elements' errors in proportion.", "The states at the Fermi level are averaged over about 0.1 eV.", "A label such as La1 counts that element's sites, in the structure's order.", "Our list of phases has no other structure of this formula, so none was compared.", "r²SCAN puts the magnetic metals Cr, Fe and Co too low in energy beside many of their compounds, so one that has been made can seem unstable, most of all where that element is among its competing phases. In our tests, the formation energies of CoSb, Co₂P, Zr₂Co, HfCo₂, FeGe, FeSi and Cr₃Si lay about 0.1 to 0.2 eV per atom above measured ones, but those of Pt's alloys with Cr or Fe (CrPt₃, FePt, FePt₃ and Fe₃Pt) lay about as far below.", "r²SCAN can give a metal moments that are too large, or that the real one lacks, and can choose the wrong order."], "caution": "Some of these results are doubtful; see the notes after them.", "structure": {"cell": {"a": 6.9, "b": 7.581, "c": 12.197, "beta": 120.74}, "sites": [["La", "4e", 0.1012, 0.0423, 0.2468], ["La", "4e", 0.2407, 0.6841, 0.0692], ["La", "4e", 0.367, 0.1722, 0.0594], ["Fe", "2a", 0, 0, 0], ["Pd", "4e", 0.3212, 0.1111, 0.7674]], "relaxed_in": "r²SCAN", "before_relaxation": {"source": "a calculated one from the Alexandria database", "space_group": "P2_1/c", "cell": {"a": 6.878, "b": 7.596, "c": 12.178, "beta": 121.05}, "sites": [["La", "4e", 0.1032, 0.0403, 0.2472], ["La", "4e", 0.2347, 0.6871, 0.0674], ["La", "4e", 0.3784, 0.1778, 0.0611], ["Fe", "2a", 0, 0, 0], ["Pd", "4e", 0.3213, 0.1104, 0.7649]]}}, "values": {"formation_energy_eV_per_atom": -0.285, "energy_above_hull_meV_per_atom": 110, "cohesive_energy_eV_per_atom": 4.34, "band_gap_eV": 0.0, "states_at_fermi_level_per_eV_per_atom": 0.98, "unenhanced_sommerfeld_coefficient_mJ_per_K2_per_mol_of_atoms": 2.3, "density_g_per_cm3": 6.67, "volume_Å3_per_atom": 30.47, "magnetic_order": "ferromagnetic", "kind_of_order_is_decided_in_this_method": false, "net_moment_μB_per_formula_unit": 1.07, "dimensions_of_bonding": 3, "is_polar": false, "nearest_neighbours_Å": {"La–Fe": 2.6, "La–Pd": 2.98}, "neighbours": {"La1": "1 Fe at 2.74 Å, 2 Pd at 2.98 and 3.06 Å and 10 La at 3.72 to 4.14 Å", "La2": "1 Fe at 2.79 Å, 2 Pd at 3.06 and 3.13 Å and 11 La at 3.81 to 4.14 Å [1 more Pd at 3.99 Å]", "La3": "1 Fe at 2.60 Å, 3 Pd (1 at 3.01, 1 at 3.17 and 1 at 3.44 Å) and 9 La at 3.72 to 3.99 Å", "Fe": "6 La (2 at 2.60, 2 at 2.74 and 2 at 2.79 Å) [octahedron]", "Pd": "7 La at 2.98 to 3.44 Å"}, "lowest_mixture_of_other_formulas": [{"formula": "La7Pd3", "space_group": "P6_3mc", "share_of_atoms": 0.741, "formation_energy_eV_per_atom": -0.534, "structure_is_from": "the Materials Project"}, {"formula": "La", "share_of_atoms": 0.148}, {"formula": "Fe", "share_of_atoms": 0.111}], "energy_above_that_mixture_meV_per_atom": 110}, "notes_on_the_results": {"notes": ["The formation energy is relative to double hcp La, ferromagnetic bcc Fe and fcc Pd (ferromagnetic in r²SCAN, unlike the real metal; the moments lower that metal by about 10 meV per Pd atom).", "The magnetic order is undecided, since the lowest states are too close to rank with confidence."]}, "run_times": {"relaxation_and_ground_state": ["The learned potential PET-OMat, first guess at the structure, which DFT may not use (18 atoms): 10 s on 4 vCPUs (AMD EPYC).", "r²SCAN single point (18 atoms, 24 k-points, spin-polarised): 92 s on 4 vCPUs (Intel Xeon).", "r²SCAN single point, 16 runs: from 11 s (18 atoms, 60 k-points, light settings) to 5.1 min (36 atoms, 32 k-points, spin-polarised, light settings) on 16 vCPUs, summing to 27 min.", "r²SCAN relaxation, 3 runs (18 atoms, spin-polarised): from 1.9 min (75 k-points, 7 steps) to 2.4 min (72 k-points, 6 steps) on 16 vCPUs (AMD EPYC), summing to 6.3 min.", "r²SCAN single point, 4 runs (36 atoms, 36 k-points, spin-polarised, light settings): 3.8 to 12 min each on 16 vCPUs (AMD EPYC), summing to 34 min.", "r²SCAN single point with band energies (18 atoms, 168 k-points, bands at 159 k-points, spin-polarised): 4.5 min on 16 vCPUs (AMD EPYC).", "Together these used 19 vCPU-hours."]}}